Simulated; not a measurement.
{"formula": "CsHSO4", "space_group": "P2_1/c", "property": "Seebeck coefficient against doping and temperature", "of": {"carriers": "electrons"}, "method": {"name": "Boltzmann equation at a constant relaxation time, on HSE06's bands with spin–orbit coupling, as our own script fitted them to its levels and r²SCAN's", "program": "The DFT code and BoltzTraP2 26.3.1", "known_error": "In our only tests with gaps over 1 eV in r²SCAN, on three oxides and TiCoSb, whose gaps reach 2.2 eV, it fell short of all 14 measured coefficients, typically by a third. Our checks add no k-points between the lines that a note describes, so a value can occasionally be off by several times what they show, above all where many bands cross near an edge, as in a supercell."}, "notes": ["Each mass is that of one parabolic band with as many electrons and the same conductivity or Seebeck coefficient.", "The values without an axis are for grains of all orientations side by side. In so low a symmetry the axes are the conductivity's principal ones, which are found anew at each doping and temperature.", "While one sign of carrier conducts, the coefficient depends on how the relaxation time changes with energy, and not on its length. The second set of values has scattering in proportion to the density of states, which in doped crystals missed measurements by more, nearly always falling short, and sometimes had the wrong sign.", "The highest power factor is sought among the dopings of 10¹⁷ to 10²¹ per cm³ that give the coefficient the carriers' own sign, and leave the Fermi level within 0.5 eV of the gap.", "Doping only moves the Fermi level in the static crystal's bands, which is crude at 10²¹ per cm³. Phonon drag and polarons are left out, and whether the crystal can be so doped or so heated isn't calculated.", "The remaining notes are on the crystal's structure and ground state.", "The gap in r²SCAN is typically 20 to 30% too narrow, by our tests."], "structure": {"cell": {"a": 7.783, "b": 8.172, "c": 7.732, "beta": 110.61}, "sites": [["Cs", "4e", 0.2147, 0.1292, 0.2088], ["H", "4e", 0.3701, 0.7049, 0.9529], ["S", "4e", 0.2479, 0.6316, 0.2216], ["O", "4e", 0.1025, 0.7507, 0.142], ["O", "4e", 0.1951, 0.0014, 0.8167], ["O", "4e", 0.3323, 0.5729, 0.0901], ["O", "4e", 0.4134, 0.727, 0.368]], "relaxed_in": "r²SCAN", "starting_structure": "a measured one from the Crystallography Open Database"}, "values": {"net_doping_per_cm3": [1e+18, 1e+19, 1e+20, 1e+21], "seebeck_coefficient_microvolt_per_K": {"300 K": [-401, -210, -67, null], "600 K": [-491, -295, -122, null], "900 K": [-544, -347, -163, null]}, "seebeck_coefficient_with_scattering_by_density_of_states_microvolt_per_K": {"300 K": [-356, -170, -44, null], "600 K": [-444, -250, -86, null], "900 K": [-495, -299, -121, null]}, "seebeck_coefficient_by_axis_microvolt_per_K": {"best conducting": {"300 K": [null, null, -67, null], "600 K": [null, -295, -121, null], "900 K": [-544, -347, -163, null]}, "second": {"300 K": [-401, null, null, null], "600 K": [-491, null, -122, null], "900 K": [-544, -347, -164, null]}, "third": {"300 K": [-401, -211, -67, null], "600 K": [-491, -295, -121, null], "900 K": [-544, -347, -163, null]}}, "conductivity_over_relaxation_time_1e18_per_ohm_m_s": {"300 K": [null, null, 5.5, null], "600 K": [0.056, 0.56, 5.4, null], "900 K": [0.054, 0.54, 5.3, null]}, "conductivity_over_relaxation_time_by_axis_1e18_per_ohm_m_s": {"best conducting": {"300 K": [null, null, 5.8, null], "600 K": [null, 0.58, 5.7, null], "900 K": [0.057, 0.57, 5.5, null]}, "second": {"300 K": [0.056, null, 5.4, null], "600 K": [0.055, null, 5.3, null], "900 K": [0.054, 0.53, 5.2, null]}, "third": {"300 K": [0.055, 0.55, 5.4, null], "600 K": [0.054, 0.54, 5.3, null], "900 K": [0.053, 0.53, 5.2, null]}}, "fermi_level_above_the_conduction_band_bottom_eV": {"300 K": [-0.06, 0.01, 0.15, null], "600 K": [-0.17, -0.04, 0.14, null], "900 K": [-0.3, -0.11, 0.12, null]}, "conductivity_mass_in_electron_masses": {"300 K": [null, null, 0.51, null], "600 K": [0.5, 0.51, 0.52, null], "900 K": [0.52, 0.52, 0.53, null]}, "seebeck_mass_in_electron_masses": {"300 K": [0.49, 0.49, 0.49, null], "600 K": [0.49, 0.49, 0.49, null], "900 K": [0.49, 0.49, 0.5, null]}, "highest_power_factor_over_relaxation_time_1e10_W_per_m_K2_s": {"300 K": null, "600 K": 8.0, "900 K": 14}, "doping_at_that_power_factor_per_cm3": {"300 K": null, "600 K": 8e+19, "900 K": 2e+20}, "seebeck_coefficient_at_that_power_factor_microvolt_per_K": {"300 K": null, "600 K": -134, "900 K": -135}, "gap_of_these_bands_eV": 7.37}, "ground_state": {"method": "r²SCAN", "program": "dft", "energy_above_hull_meV_per_atom": 0, "magnetic_order": "none"}, "notes_on_the_results": {"notes": ["The bands are r²SCAN's, corrected by a fit to HSE06's own levels at 36 k-points. Near the edges the fit misses a point that is left out of it by about 1 meV, on average.", "The bands have a gap of 7.37 eV, against a gap of 6.28 eV in r²SCAN with spin–orbit coupling.", "Within 0.3 eV of their bottom, the conduction bands have minima at Γ (one valley).", "The sums count the calculated bands' states within 1.2 eV of the band edges, with BoltzTraP2's limit on the Fermi function's argument (fd._FD_XMAX) set to 60. For the second set, our script finds the mean squared velocity at each energy in bins of 0.005 meV, on up to eight randomly shifted k-meshes.", "BoltzTraP2 interpolated the bands from 340 k-points that symmetry leaves distinct, and misses further points near the edges by about 1 meV. The crystal's lattice planes lie up to 8.2 Å apart, so each k-point near a band edge was put on a line of 12 across the zone, at right angles to those planes. As a check, the sums were repeated with lines of half as many, and with a Fourier series that is smoother from one line to the next, each time with other random shifts. That changes the given tables of Seebeck coefficients and conductivities by 5% or less, with a coefficient's size taken as at least 86 μV/K and at most 500. Any that it changes by over 5%, or doesn't give, is null, as is an axis's coefficient wherever its conductivity is. So is any mass or power factor that rests on one, or itself changes by over 10%, or whose best doping isn't settled.", "A Seebeck coefficient is also null where the Fermi level would lie over 0.5 eV beyond the gap, which wasn't calculated."]}, "run_times": {"this_property": ["r²SCAN+SOC single point with band energies, 4 runs (28 atoms, 3×3×3 k-mesh): from 20 s (bands at 6 k-points) to 95 s (bands at 59 k-points) on 16 vCPUs (Intel Xeon), summing to 3.5 min.", "Gaussian-process model of a hybrid's correction to the bands, 3 runs: 1 to 2 s each on 4 vCPUs (AMD EPYC), summing to 5 s.", "HSE06+SOC single point with band energies, 2 runs (28 atoms, 8 k-points, light settings): 1.9 min (bands at 12 k-points) and 3.6 min (bands at 18 k-points) on 32 vCPUs (Intel Xeon).", "r²SCAN+SOC single point with band energies, 3 runs (28 atoms, 3×3×3 k-mesh): from 59 s to 4.6 min (both of those: bands at 81 k-points) on 16 vCPUs (Intel Xeon), summing to 6.9 min.", "BoltzTraP2, band interpolation and Boltzmann transport, 3 runs (28 atoms, 14 bands): from 14 s (340 irreducible k-points) to 15 s (234 irreducible k-points) on 4 vCPUs (AMD EPYC), summing to 44 s.", "BoltzTraP2, band interpolation and search for valleys (28 atoms, 14 bands, 102 irreducible k-points): 3 s on 4 vCPUs (AMD EPYC).", "Together these used 5.8 vCPU-hours."]}}